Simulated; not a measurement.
{"formula": "NaPuO2(CO3)", "space_group": "P6_3/mmc", "property": "band gap", "method": {"name": "HSE06, without phonons or spin–orbit coupling", "program": "dft", "known_error": "We have no test on such magnets, and in our tests on four magnetic dioxides of actinides HSE06 missed the measured gap by 0.3 eV on average."}, "notes": ["Whether the gap is direct is judged in the zone of the magnetic cell, which is twice as large as the crystal's primitive cell and folds its bands.", "Spin–orbit coupling, which is left out, splits a partly filled f shell, and may change this gap markedly.", "The remaining notes are on the crystal's structure and ground state.", "A partly filled 5f shell has several states in r²SCAN, and a calculation can end in one that is up to 0.1 eV per atom above the lowest, with another gap and another ranking of the magnetic orders.", "r²SCAN puts the filled 5f levels of plutonium too high and the empty ones too low, so the real gap may be much wider than r²SCAN's, as it was by 1.5 to 2 eV in our tests of three dioxides.", "r²SCAN can choose the wrong magnetic order, or give one to a crystal that really has none."], "caution": "The crystal's structure or ground state is in some doubt; see the notes after the results.", "structure": {"cell": {"a": 5.048, "c": 9.233}, "sites": [["Na", "2a", 0, 0, 0], ["Pu", "2c", "1/3", "2/3", 0.25], ["C", "2d", "1/3", "2/3", 0.75], ["O", "4f", "1/3", "2/3", 0.0555], ["O", "6h", 0.8135, 0.627, 0.25]], "relaxed_in": "r²SCAN", "starting_structure": "a calculated one, made by putting other elements into a structure from the Materials Project or the Crystallography Open Database and relaxing it with the learned potential PET-OMat"}, "values": {"band_gap_eV": 4.53, "gap_type": "indirect", "least_direct_gap_eV": 4.59, "band_gap_with_spin_orbit_eV": null}, "ground_state": {"method": "r²SCAN", "program": "dft", "energy_above_hull_meV_per_atom": 13, "band_gap_eV": 2.12, "band_gap_with_spin_orbit_eV": 1.74, "magnetic_order": "antiferromagnetic"}, "notes_on_the_results": {"notes": ["HSE06 with spin–orbit coupling isn't set up here for magnets. The change that the coupling makes in r²SCAN would leave a gap of 4.14 eV, but what it does to this partly filled shell there needn't hold in HSE06.", "The remaining notes are on the crystal's structure and ground state.", "The crystal lies 13 meV per atom above another structure of this formula, one built by analogy with a form of NaNpCO₅, in space group Pmn2_1.", "The ground state's moments on plutonium are the spins alone, without the orbital moments that spin–orbit coupling brings. The real moments on plutonium, and their order, may be quite different, or they may vanish."]}, "run_times": {"this_property": ["HSE06 single point, 2 runs (32 atoms, 16 k-points, spin-polarised): 2.4 to 4.5 min each on 16 vCPUs.", "PBEsol+U single point, 2 runs (32 atoms, 12 k-points, spin-polarised): 26 to 38 s each on 4 vCPUs (Intel Xeon).", "PBEsol+U search for the lowest filling of the orbitals (32 atoms, 12 k-points, spin-polarised, light settings): 1.8 min on 4 vCPUs (Intel Xeon).", "Together these used 2.0 vCPU-hours."]}}